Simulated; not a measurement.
{"formula": "SrRhIrGa2", "space_group": "P4/nmm", "property": "relaxed structure and formation energy", "method": {"name": "r²SCAN", "program": "our DFT code", "known_error": "On alloys and other crystals with few anions or none in our tests, it missed measured formation enthalpies by 0.05 eV per atom and volumes by 1.5% on average. Its competing phases and elements may have used any of our builds. Put on one zero, their energies agreed within 0.13 meV per atom in nine of ten, but about one magnetic run in fifty ended in another state."}, "notes": ["A learned potential took the relaxation's first steps, and DFT finished it. No distortion of lower symmetry was looked for, except any that an order of spins or orbitals brings, so the crystal may be unstable against one.", "The values with spin–orbit coupling rest on a further run, with no atom moved. All the others leave it out. In our tests on six compounds, our DFT code and VASP differed by 0.01 eV per atom on average in the coupling's effect on the formation energy.", "The hull is built from a list of measured and predicted phases of these elements, in the same method. Most of those were relaxed by a learned potential and then loosely by DFT, which in a few left the potential's cell as it was.", "In our tests the cohesive energies of 22 transition metals missed by 0.4 eV per atom on average, and a compound carries its elements' errors in proportion.", "The states at the Fermi level are averaged over about 0.1 eV.", "A label such as Ga1 counts that element's sites, in the structure's order.", "The formation energy is relative to fcc Sr (ferromagnetic in r²SCAN, unlike the real metal; the moments lower that metal by about 8 meV per Sr atom), fcc Rh, fcc Ir and α-Ga.", "Our list of phases has no other structure of this formula, so none was compared."], "structure": {"origin_choice": 2, "cell": {"a": 4.35, "c": 10.044}, "sites": [["Sr", "2c", 0.25, 0.25, 0.2418], ["Rh", "2a", 0.75, 0.25, 0], ["Ir", "2c", 0.25, 0.25, 0.6269], ["Ga", "2b", 0.75, 0.25, 0.5], ["Ga", "2c", 0.25, 0.25, 0.8795]], "relaxed_in": "r²SCAN", "before_relaxation": {"source": "a calculated one from the Open Quantum Materials Database", "space_group": "P4/nmm", "origin_choice": 2, "cell": {"a": 4.386, "c": 10.126}, "sites": [["Sr", "2c", 0.25, 0.25, 0.2425], ["Rh", "2a", 0.75, 0.25, 0], ["Ir", "2c", 0.25, 0.25, 0.6275], ["Ga", "2b", 0.75, 0.25, 0.5], ["Ga", "2c", 0.25, 0.25, 0.879]]}}, "values": {"formation_energy_eV_per_atom": -0.693, "energy_above_hull_meV_per_atom": 29, "cohesive_energy_eV_per_atom": 4.7, "band_gap_eV": 0.0, "states_at_fermi_level_per_eV_per_atom": 0.37, "unenhanced_sommerfeld_coefficient_mJ_per_K2_per_mol_of_atoms": 0.87, "density_g_per_cm3": 9.13, "volume_Å3_per_atom": 19.0, "magnetic_order": "none", "formation_energy_with_spin_orbit_eV_per_atom": -0.678, "band_gap_with_spin_orbit_eV": 0.0, "states_at_fermi_level_with_spin_orbit_per_eV_per_atom": 0.37, "dimensions_of_bonding": 3, "is_polar": false, "nearest_neighbours_Å": {"Rh–Ga": 2.49, "Ir–Ga": 2.52, "Sr–Rh": 3.26}, "neighbours": {"Sr": "4 Rh at 3.26 Å, 8 Ga (4 at 3.31 and 4 at 3.38 Å) and 4 Ir at 3.35 Å", "Rh": "4 Ga at 2.49 Å, 4 Rh at 3.08 Å and 4 Sr at 3.26 Å [distorted cuboctahedron]", "Ir": "5 Ga (4 at 2.52 and 1 at 2.54 Å) and 4 Sr at 3.35 Å", "Ga1": "4 Ir at 2.52 Å, 4 Ga at 3.08 Å and 4 Sr at 3.38 Å", "Ga2": "4 Rh at 2.49 Å, 1 Ir at 2.54 Å and 4 Sr at 3.31 Å"}, "shortest_distances_of_other_pairs_Å": {"Ir–Ir": 3.99}, "lowest_mixture_of_other_formulas": [{"formula": "SrIr2Ga2", "space_group": "Fddd", "share_of_atoms": 0.5, "formation_energy_eV_per_atom": -0.674, "structure_is_by_analogy": true}, {"formula": "SrRh2Ga2", "space_group": "Fddd", "share_of_atoms": 0.5, "formation_energy_eV_per_atom": -0.768, "structure_is_from": "the Materials Project"}], "energy_above_that_mixture_meV_per_atom": 29}, "notes_on_the_results": {"notes": ["No lower state came from starting with parallel or opposed spins."]}, "run_times": {"relaxation_and_ground_state": ["The learned potential PET-MAD, first guess at the structure, which DFT may not use (10 atoms): 10 s on 4 vCPUs (Intel Xeon).", "Our DFT code, r²SCAN single point, 8 runs (10 atoms): from 15 s (196 k-points, light settings) to 37 s (192 k-points, spin-polarised, light settings) on 4 vCPUs (Intel Xeon), summing to 3.5 min.", "Our DFT code, r²SCAN single point, 4 runs (20 atoms, spin-polarised, light settings): from 17 s to 44 s (both of those: 96 k-points) on 16 vCPUs (Intel Xeon), summing to 2.0 min.", "Our DFT code, r²SCAN relaxation (10 atoms, 196 k-points, 5 steps): 33 s on 4 vCPUs (Intel Xeon).", "Our DFT code, r²SCAN single point with band energies (10 atoms, 256 k-points, bands at 126 k-points): 17 s on 16 vCPUs (Intel Xeon).", "Our DFT code, r²SCAN single point with density of states (10 atoms, 147 k-points, 1,176-point k-mesh for the density of states): 25 s on 4 vCPUs (Intel Xeon).", "Our DFT code, r²SCAN+SOC single point with density of states (10 atoms, 147 k-points, 1,176-point k-mesh for the density of states): 51 s on 16 vCPUs (Intel Xeon).", "Together these used 69 vCPU-minutes."]}}